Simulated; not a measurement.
{"formula": "FeCoP", "space_group": "Pnma", "property": "relaxed structure and formation energy", "method": {"name": "r²SCAN", "program": "dft", "known_error": "On magnetic metals in our tests, it missed measured formation enthalpies by 0.08 eV per atom and volumes by 2% on average. Its competing phases and elements may have used any of our builds. Put on one zero, their energies agreed within 0.13 meV per atom in nine of ten, but about one magnetic run in fifty ended in another state."}, "notes": ["A learned potential took the relaxation's first steps, and DFT finished it. No distortion of lower symmetry was looked for, except any that an order of spins or orbitals brings, so the crystal may be unstable against one.", "The hull is built from a list of measured and predicted phases of these elements, in the same method. Most of those were relaxed by a learned potential and then loosely by DFT, which in a few left the potential's cell as it was.", "In our tests the cohesive energies of 22 transition metals missed by 0.4 eV per atom on average, and a compound carries its elements' errors in proportion.", "The states at the Fermi level are averaged over about 0.1 eV.", "r²SCAN puts the magnetic metals Cr, Fe and Co too low in energy beside many of their compounds, so one that has been made can seem unstable, most of all where that element is among its competing phases. In our tests, the formation energies of CoSb, Co₂P, Zr₂Co, HfCo₂, FeGe, FeSi and Cr₃Si lay about 0.1 to 0.2 eV per atom above measured ones, but those of Pt's alloys with Cr or Fe (CrPt₃, FePt, FePt₃ and Fe₃Pt) lay about as far below.", "r²SCAN can give a metal moments that are too large, or that the real one lacks, and can choose the wrong order."], "structure": {"cell": {"a": 5.761, "b": 3.473, "c": 6.454}, "sites": [["Fe", "4c", 0.035, 0.25, 0.1608], ["Co", "4c", 0.1389, 0.25, 0.5655], ["P", "4c", 0.2613, 0.25, 0.8775]], "relaxed_in": "r²SCAN", "before_relaxation": {"source": "a calculated one from the Materials Project", "space_group": "Pnma", "cell": {"a": 5.712, "b": 3.527, "c": 6.525}, "sites": [["Fe", "4c", 0.0302, 0.25, 0.1619], ["Co", "4c", 0.1391, 0.25, 0.5679], ["P", "4c", 0.2571, 0.25, 0.8813]]}}, "values": {"formation_energy_eV_per_atom": -0.432, "energy_above_hull_meV_per_atom": 0, "cohesive_energy_eV_per_atom": 4.69, "band_gap_eV": 0.0, "states_at_fermi_level_per_eV_per_atom": 0.25, "unenhanced_sommerfeld_coefficient_mJ_per_K2_per_mol_of_atoms": 0.59, "density_g_per_cm3": 7.5, "volume_Å3_per_atom": 10.76, "magnetic_order": "ferromagnetic", "kind_of_order_is_decided_in_this_method": true, "net_moment_μB_per_formula_unit": 2.15, "dimensions_of_bonding": 3, "is_polar": false, "nearest_neighbours_Å": {"Co–P": 2.13, "Fe–P": 2.25}, "neighbours": {"Fe": "5 P (1 at 2.25, 2 at 2.45 and 2 at 2.52 Å), 6 Co at 2.63 to 2.71 Å and 2 Fe at 2.74 Å", "Co": "4 P (1 at 2.13, 2 at 2.20 and 1 at 2.21 Å), 2 Co at 2.51 Å and 6 Fe at 2.63 to 2.71 Å [CoP₄ tetrahedron, angles 100 to 116°]", "P": "4 Co (1 at 2.13, 2 at 2.20 and 1 at 2.21 Å) and 5 Fe (1 at 2.25, 2 at 2.45 and 2 at 2.52 Å)"}, "lowest_mixture_of_other_formulas": [{"formula": "Fe3CoP2", "space_group": "Pmc2_1", "share_of_atoms": 0.667, "formation_energy_eV_per_atom": -0.375, "structure_is_from": "our own calculations"}, {"formula": "Co2P", "space_group": "Fm-3m", "share_of_atoms": 0.333, "formation_energy_eV_per_atom": -0.455, "structure_is_by_analogy": true}], "energy_above_that_mixture_meV_per_atom": -30}, "measured": ["The measured magnetic order is ferromagnetic, from the magnetisation (Fruchart et al., Journal of Applied Physics, 1969).", "The measured Curie temperature is 425 K (quoted by Bocarsly et al., Chemistry of Materials, 2017).", "A real order can be non-collinear, or repeat over a longer distance than any of the few arrangements that are calculated."], "notes_on_the_results": {"notes": ["Through its 5 P, Fe shares edges with 6 Fe and 6 Co, and corners with 8 Fe (Fe–P–Fe 136 to 139°) and 8 Co. Through its 4 P, Co shares edges with 6 Fe and 2 Co, and corners with 8 Fe and 8 Co (Co–P–Co 105 to 127°).", "The formation energy is relative to ferromagnetic bcc Fe, ferromagnetic fcc Co (lower in r²SCAN than its usual form) and black P (measured enthalpies usually start from red P or else from white P, which lies higher).", "The Co₂P in the mixture lies 50 meV per atom below a measured form, which is in space group Pnma (COD 9009202).", "Another structure of this formula, one built by analogy with a form of CoNiP, in space group P-62m, lies 15 meV per atom above the crystal.", "The relaxed crystal is itself among the listed phases, one from the Materials Project, and the Materials Project or the COD lists a sample in its space group.", "Its electrons could fill whole bands, but these overlap the next by at least 0.97 eV."]}, "run_times": {"relaxation_and_ground_state": ["r²SCAN single point, 16 runs: from 11 s (12 atoms, 360 k-points, light settings) to 98 s (24 atoms, 180 k-points, spin-polarised, light settings) on 4 vCPUs, summing to 10 min.", "r²SCAN single point, 6 runs (spin-polarised, light settings): from 5 s (12 atoms, 360 k-points) to 34 s (24 atoms, 200 k-points) on 16 vCPUs (AMD EPYC), summing to 1.9 min.", "r²SCAN single point, 5 runs (24 atoms, spin-polarised): from 4 s (180 k-points, light settings) to 5 s (360 k-points) on one H100 GPU, summing to 20 s.", "r²SCAN relaxation, 2 runs (12 atoms, 320 k-points, spin-polarised, 7 steps): 57 to 70 s each on 4 vCPUs.", "r²SCAN relaxation, 3 runs (24 atoms, spin-polarised): from 16 s (160 k-points, 3 steps) to 44 s (162 k-points, 7 steps) on 16 vCPUs, summing to 91 s.", "r²SCAN single point, with its SCF unconverged (12 atoms, 320 k-points, spin-polarised, light settings): 3.2 min on 4 vCPUs (AMD EPYC 9R45).", "r²SCAN single point (12 atoms, 320 k-points, spin-polarised, light settings): 2.6 min on 16 vCPUs (Intel Xeon).", "r²SCAN single point with band energies (12 atoms, 720 k-points, bands at 300 k-points, spin-polarised): 2.2 min on 4 vCPUs (Intel Xeon 6975P-C).", "Together these used 2.8 vCPU-hours and 20 s of an H100."]}}